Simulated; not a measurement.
{"formula": "Cu3AlSe4", "space_group": "I-42m", "property": "Bader charges", "method": {"name": "r²SCAN, with Bader's analysis of the density", "program": "our DFT code", "known_error": "In our tests on over 100 crystals, our DFT code's and VASP's mean charges of an element differed by 0.01 e in the median, and by about 0.3 e at most, in perchlorates, where our DFT code's match a calculation with all the electrons."}, "notes": ["A Bader charge is not an oxidation state: in a salt it's usually smaller, and in an alloy it also counts how the atoms share the space.", "Our own script averages the atoms' charges, and gives any maximum of the density on a bond between two like atoms of a non-metal or metalloid to those atoms.", "Electrons between the atoms, as in an electride, count as an atom's unless the density has a maximum there."], "values": {"mean_charges_e": {"Cu": 0.49, "Al": 2.19, "Se": -0.92}, "mean_basin_volumes_Å3": {"Cu": 14.5, "Al": 6.5, "Se": 29.4}}, "structure": {"cell": {"a": 5.489, "c": 11.127}, "sites": [["Cu", "2a", 0, 0, 0], ["Cu", "4d", 0, 0.5, 0.25], ["Al", "2b", 0, 0, 0.5], ["Se", "8i", 0.2482, 0.2482, 0.1256]], "relaxed_in": "r²SCAN", "starting_structure": "a calculated one from the Alexandria database"}, "ground_state": {"method": "r²SCAN", "program": "our DFT code", "energy_above_hull_meV_per_atom": 3, "magnetic_order": "none"}, "run_times": {"this_property": ["Our DFT code, r²SCAN single point with Bader charges (8 atoms, 600 k-points): 39 s on 4 vCPUs (AMD EPYC)."]}}